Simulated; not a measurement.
{"formula": "Co3Zn2", "space_group": "R-3m", "property": "magnetic moments under pressure", "method": {"name": "r²SCAN, from cells of slightly less and more volume with the shape and atoms relaxed, at 0 K", "program": "dft", "known_error": "In our tests of r²SCAN on three strongly magnetic metals, the net moment's fall with pressure was within 12% of the measured one in two of them, but three times too small in YFe₂, and in 29 crystals whose d ln m/d ln V was 1 or more, another meta-GGA found no magnetic order in half, and typically differed by a factor of two in the rest."}, "notes": ["The remaining notes are on the crystal's structure and ground state.", "r²SCAN puts the magnetic metals Cr, Fe and Co too low in energy beside many of their compounds, so one that has been made can seem unstable, most of all where that element is among its competing phases.", "r²SCAN can give a metal moments that are too large, or that the real one lacks, and can choose the wrong order."], "caution": "The crystal's structure or ground state is in some doubt; see the notes after the results.", "values": {"log_moment_slope_with_log_volume": 0.61, "hydrostatic_bulk_modulus_GPa": 160}, "structure": {"cell": {"a": 2.548, "c": 31.326}, "sites": [["Co", "3a", 0, 0, 0], ["Co", "6c", 0, 0, 0.1975], ["Zn", "6c", 0, 0, 0.4015]], "relaxed_in": "r²SCAN", "starting_structure": "a calculated one from the Alexandria database"}, "ground_state": {"method": "r²SCAN", "program": "dft", "energy_above_hull_meV_per_atom": 86, "magnetic_order": "ferrimagnetic", "kind_of_order_is_decided_in_this_method": false}, "notes_on_the_results": {"notes": ["With 2% less and more volume (steps of 0.02 in ln V), and the shape and atoms relaxed, in the same magnetic order, the pressure changes by +3.37 and −3.04 GPa, which is a bulk modulus of 160 GPa. Each 1% of volume changes a by 0.32% and c by 0.36%.", "The integral of the spin density's size, which is 1.22 μB per atom, changes by −1.22% when squeezed and by +1.21% when stretched, so d ln m/d ln V is 0.61. The net moment changes by −0.014 and +0.016 μB per formula unit.", "The remaining notes are on the crystal's structure and ground state.", "The magnetic order is undecided, since the lowest states are too close to rank with confidence."]}, "run_times": {"this_property": ["r²SCAN relaxation in a fixed cell, 5 runs (5 atoms, 1,600 k-points, spin-polarised): from 9 s (1 step) to 22 s (3 steps) on 16 vCPUs, summing to 78 s."]}}